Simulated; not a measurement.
{"formula": "Mn3Pt4Au", "space_group": "Pmmm", "property": "electric field gradients and quadrupole couplings", "method": {"name": "r²SCAN", "program": "dft", "known_error": "These runs use the DFT code's usual PAW data, as the ground state did."}, "notes": ["The gradients are for atoms at rest. Vzz is the tensor's principal value of largest size. A coupling is the size of eQVzz/h, for the isotope's tabulated quadrupole moment Q (Stone, IAEA, INDC(NDS)-0833, 2021). A site's number counts its element's sites in the structure's order.", "Spin–orbit coupling is left out, which can move the gradients at and beside Pt and Au. In our tests it moved some heavy elements' by next to nothing, and Bi's in Bi₂Se₃ by over half.", "The gradients are those of the magnetic state, whose order, uneven filling of the orbitals or slight distortion can give a site a gradient or an asymmetry that the structure's symmetry forbids. Where it makes a site's atoms differ, the largest is given. An NQR line leaves out the hyperfine field of that order, which would split it.", "The remaining notes are on the crystal's structure and ground state.", "r²SCAN can give a metal moments that are too large, or that the real one lacks, and can choose the wrong order.", "r²SCAN's large moments on Mn made several metals' volumes over 5% too large in our tests."], "caution": "Some of these results are doubtful; see the notes after them.", "structure": {"cell": {"a": 3.779, "b": 4.005, "c": 8.012}, "sites": [["Mn", "1a", 0, 0, 0], ["Mn", "2r", 0, 0.5, 0.2504], ["Pt", "1f", 0.5, 0.5, 0], ["Pt", "1h", 0.5, 0.5, 0.5], ["Pt", "2s", 0.5, 0, 0.2403], ["Au", "1c", 0, 0, 0.5]], "relaxed_in": "r²SCAN", "starting_structure": "a calculated one from the Alexandria database"}, "values": {"sites": {"Mn1": {"Vzz_1e21_V_per_m2": 2.57, "asymmetry": 0.9, "isotope": "55Mn", "quadrupole_coupling_size_MHz": 20.5, "highest_NQR_line_MHz": 5.51}, "Mn2": {"Vzz_1e21_V_per_m2": -1.66, "asymmetry": 0.12, "isotope": "55Mn", "quadrupole_coupling_size_MHz": 13.2, "highest_NQR_line_MHz": 3.96}, "Pt1": {"Vzz_1e21_V_per_m2": 16.2, "asymmetry": 0.17}, "Pt2": {"Vzz_1e21_V_per_m2": -6.94, "asymmetry": 0.38}, "Pt3": {"Vzz_1e21_V_per_m2": 9.55, "asymmetry": 0.42}, "Au": {"Vzz_1e21_V_per_m2": 8.12, "asymmetry": 0.55, "Vzz_axis": "along c", "isotope": "197Au", "quadrupole_coupling_size_MHz": 107, "highest_NQR_line_MHz": 56.3}}}, "ground_state": {"method": "r²SCAN", "program": "dft", "energy_above_hull_meV_per_atom": 10, "magnetic_order": "ferrimagnetic"}, "notes_on_the_results": {"notes": ["By Löwdin's projections in the DFT code, Au's d orbitals hold 9.66 electrons, and dxy + dx²−y² − (dxz + dyz)/2 − dz² is −0.02, with z along the axis of Vzz. These counts move charge from anions to cations, so they compare only between sites with like neighbours, and to about 0.03 electron. A positive imbalance makes Vzz more positive, but uneven p orbitals, which aren't counted, often outweigh it.", "The gradient at Pt1, Pt2 and Pt3 is what is left of large parts that cancel.", "The gradient at Au is less sure than the known error says. Those of linear gold(I) were 11 to 38% too small, and those of square-planar gold(III) up to 1.9 mm/s off, most of all where the measured one is near zero.", "At Mn1, Mn2, Pt1, Pt2 and Pt3, a coarser mesh of k-points may change the gradient by up to a quarter, or by 0.04 × 10²¹ V/m² where it is small.", "We haven't compared a gradient at Pt1, Pt2 and Pt3 with measurement, so the known error doesn't cover it.", "Where the asymmetry is near 1, Vzz's sign and axis say little."]}, "run_times": {"this_property": ["r²SCAN single point with electric field gradients (8 atoms, 3,000 k-points, spin-polarised): 2.1 min on 16 vCPUs (Intel Xeon).", "r²SCAN single point with electric field gradients on a coarser k-mesh as a check (8 atoms, 1,560 k-points, spin-polarised): 1.7 min on 16 vCPUs (Intel Xeon).", "r²SCAN single point (8 atoms, 648 k-points, spin-polarised): 49 s on 16 vCPUs (AMD EPYC).", "Together these used 74 vCPU-minutes."]}}